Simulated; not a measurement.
{"formula": "CuGa2AsSe2", "space_group": "I-4m2", "property": "point defect", "of": {"defect": "N on Se's site"}, "method": {"name": "DD-RSH-CAM supercell at one k-point, with the atoms held where r²SCAN left them after a search in PBEsol, and corrected for its size", "program": "VASP 6.6.1, with our DFT code for the band gap and the permittivities, our DFT code for the step to the valence-band top, and pydefect 0.10.1 for the correction", "known_error": "Four deep acceptors' levels were 0.4 to 1.2 eV deeper than measured. Any check of this hybrid's levels against measurement, here or in the notes, used r²SCAN's step from the supercell's highest filled level to the valence-band top. None was repeated with the hybrid's own step, which is used here. That step is calculated in our DFT code, and is taken to be the same in VASP."}, "notes": ["Those differ slightly, which adds to the error of any difference between the runs, and can by itself fail a check.", "Only the nearest neighbours are listed, so longer bonds may be left out.", "The remaining notes are on the crystal's structure and ground state.", "r²SCAN puts Cu's and Ag's filled d levels too high, so such a compound's gap is typically 0.6 to 1.1 eV too narrow, and can close."], "caution": "Some of these results are doubtful; see the notes after them.", "structure": {"cell": {"a": 3.963, "c": 16.921}, "sites": [["Cu", "2a", 0, 0, 0], ["Ga", "4e", 0, 0, 0.3337], ["As", "2c", 0, 0.5, 0.25], ["Se", "4f", 0, 0.5, 0.5803]], "relaxed_in": "r²SCAN", "starting_structure": "a calculated one, made by putting other elements into a structure from the Materials Project or the Crystallography Open Database and relaxing it with the learned potential PET-OMat"}, "values": {"host_band_gap_eV": 1.19, "stable_charges": [0, -1], "transition_levels": [{"charges": "0/-1", "above_valence_band_eV": 0.63, "below_conduction_band_eV": 0.56}]}, "ground_state": {"method": "r²SCAN", "program": "our DFT code", "energy_above_hull_meV_per_atom": 12, "magnetic_order": "none"}, "notes_on_the_results": {"notes": ["Charges from +1 to −1 were calculated, in a supercell of 54 atoms whose images lie 11.9 Å apart. There, at one mean-value k-point, away from Γ, VASP relaxed six defect structures with PBEsol, and then, with r²SCAN, the best at each charge that the defect held. A relaxation stops, often at its first step in the second functional, once it is predicted to gain under 4 meV more in the first or 8 meV in the second, and that gain is counted. One that runs out of steps may have up to 50 meV left. The size correction (after Kumagai and Oba) uses a static permittivity of 11.2 to 12.2 by axis, from our DFT code's perturbation theory with r²SCAN. That functional gives this crystal a direct gap of only 0.19 eV, so the permittivity is a rough one, from a coarse k-mesh that avoids the points of high symmetry.", "VASP then ran DD-RSH-CAM on two of the defect's structures and on the perfect cell, with the atoms held. Those are the states that were stable in r²SCAN or might become so, and the hybrid hasn't tested any other charge. The valence-band top is the perfect cell's highest level, moved by DD-RSH-CAM's own step from its k-point to the true top, and the gap of 1.2 eV is DD-RSH-CAM's by our DFT code. The step from the perfect cell's highest filled level to the valence-band top is 0.19 eV, by two DD-RSH-CAM runs in our DFT code on r²SCAN's structures: the perfect supercell at its one k-point, and the crystal's own cell on a k-mesh. Having only one k-point shifts that level, usually downwards through the exact exchange, and counting the step from it cancels that error. DD-RSH-CAM's share of exact exchange falls from 100% at short range to 9% at long range, which is the inverse of the crystal's electronic permittivity, and is half way between at 0.4 Å. In our tests DD-RSH-CAM gives Cu₂O its measured gap, but makes those of CuCl, CuBr and CuI 0.5 to 0.8 eV too wide.", "As the Fermi level rises through the gap, the defect's charge goes from 0 to −1. (0/−1) lies 0.63 eV above the valence-band top and 0.56 eV below the conduction-band bottom. No positive state was found to be stable in the gap.", "Counting from the valence-band top, the study from r²SCAN's energies, in HSE06's gap of 0.9 eV, has (0/−1) shallow, about 0.051 eV from the valence-band top by a hydrogen-like model.", "At a charge of −1, it has 2 Ga at 1.94 Å and 2 Cu at 1.97 Å, where Se had 2 Cu at 2.40 Å and 2 Ga at 2.46 Å. At a charge of 0, with one unpaired electron and 86% of the atoms' spin on one Cu, it has 2 Ga at 1.96 Å and 2 Cu at 1.97 Å, where Se had 2 Cu at 2.40 Å and 2 Ga at 2.46 Å.", "At a charge of 0, DD-RSH-CAM leaves a force of 1.2 eV/Å, net of any in the perfect cell, on an atom, so that state might gain up to some tenths of an eV by relaxing."]}, "run_times": {"this_property": ["Our DFT code, r²SCAN DFPT permittivity and Born charges with their ground state (6 atoms, 400 k-points, 3,200-point k-mesh for the density and further k-points of its own for the field's response): 57 s on 16 vCPUs (AMD EPYC).", "Our DFT code, RPA@r²SCAN dielectric matrix at one q-point with its ground state (6 atoms, 9 k-points, 1,193 empty bands, 150 eV screening cutoff): 34 s on 16 vCPUs (AMD EPYC).", "Our DFT code, DD-RSH-CAM single point (6 atoms, 147 k-points): 61 s on 16 vCPUs (AMD EPYC).", "Our DFT code, DD-RSH-CAM's screened stand-in single point with band energies (6 atoms, 147 k-points, bands at 1 k-point): 39 s on 16 vCPUs (AMD EPYC).", "Our DFT code, r²SCAN single point (6 atoms, 64 k-points): 6 s on 4 vCPUs (AMD EPYC).", "Our DFT code, HSE06 single point with band energies, 2 runs (6 atoms, 147 k-points): 45 s (bands at 1 k-point) and 72 s (bands at 3 k-points) on 16 vCPUs (AMD EPYC).", "Our DFT code, HSE06 single point (6 atoms, 147 k-points): 40 s on 16 vCPUs (AMD EPYC).", "Our DFT code, r²SCAN single point with band energies (6 atoms, 144 k-points, bands at 4 k-points): 8 s on 4 vCPUs (AMD EPYC).", "Our DFT code, r²SCAN DFPT permittivity and Born charges with their ground state (6 atoms, 64 k-points): 4.4 min on 4 vCPUs (AMD EPYC).", "Our DFT code, r²SCAN DFPT Γ-point phonons with their ground state (6 atoms, 64 k-points): 14 min on 4 vCPUs (AMD EPYC).", "pydefect, finite-size charge corrections, 6 runs: 2 to 3 s each on 4 vCPUs, summing to 13 s.", "Our DFT code, DD-RSH-CAM single point of the perfect supercell for the step to the valence-band top (54 atoms, 1 k-point): 38 s on 16 vCPUs (Intel Xeon).", "Our DFT code, DD-RSH-CAM single point with band edges for the step to the valence-band top (6 atoms, 147 k-points): 11 s on 16 vCPUs (Intel Xeon).", "Its runs, timed or not, include those on the perfect crystal, and the semilocal search for the defect's structures."]}}